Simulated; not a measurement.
{"formula": "VNi9Zn2", "space_group": "P4/mmm", "property": "optical response and colour of a metal", "method": {"name": "r²SCAN", "program": "dft", "known_error": "In our tests on 21 metals, its reflectance near 633 nm missed the measured one by 4 percentage points in the median, but by 19 to 28 in copper, TiN and AuAl₂, and in an earlier test by 38 in VN."}, "notes": ["The spectrum is that of independent particles, without local fields or spin–orbit coupling. The free electrons' damping isn't calculated, but taken as 0.1 eV. The transitions between bands are smeared by 0.1 eV, and their lifetimes, which would smooth peaks and dips, are left out.", "A reflectance is a flat surface's at normal incidence, and the colour is that of its mirror reflection in daylight. They and ε are means over polarisations. The film is free-standing and has that mean ε, and the sunlight is AM1.5G. The sphere is far smaller than the wavelength, and a value for a range is a mean over photon energy.", "These are the figures of the magnetic order that is given, and can change much with that order. The plasma energy and colour can be far off if the moments are false.", "The lowest plasmon is taken as the first energy at which ε₁ rises through zero with an ε₂ under 2, or under 5 if that zero is sharp. The strongest peak of energy loss can lie far higher. Over 8 eV ε₁ often grazes zero, so the plasmon can be many eV wide, and another zero could have counted. Its energy hasn't been tested against measurement.", "The remaining notes are on the crystal's structure and ground state.", "r²SCAN can give a metal moments that are too large, or that the real one lacks, and can choose the wrong order."], "caution": "The crystal's structure or ground state is in some doubt; see the notes after the results.", "structure": {"cell": {"a": 3.525, "c": 10.564}, "sites": [["V", "1a", 0, 0, 0], ["Ni", "1c", 0.5, 0.5, 0], ["Ni", "2e", 0, 0.5, 0.5], ["Ni", "2h", 0.5, 0.5, 0.3322], ["Ni", "4i", 0, 0.5, 0.1624], ["Zn", "2g", 0, 0, 0.3332]], "relaxed_in": "r²SCAN", "starting_structure": "a calculated one, made by putting other elements into a structure from the Materials Project or the Crystallography Open Database and relaxing it with the learned potential PET-OMat"}, "values": {"unscreened_plasma_energy_of_free_electrons_eV": 3.06, "least_unscreened_plasma_energy_over_polarisations_eV": 2.38, "polarisation_of_plasmon_and_onset": "across c", "lowest_plasmon_eV": 11.51, "interband_onset_eV": null, "reflectance_percent": {"450 nm": 67, "550 nm": 70, "633 nm": 71, "650 nm": 72}, "permittivity_at_633_nm": {"ε1": -17, "ε2": 31}, "interband_ε2": {"0.5 eV": 56, "0.75 eV": 67, "1 eV": 78, "1.25 eV": 74, "1.5 eV": 57, "2 eV": 30, "3 eV": 13, "5 eV": 5.8}, "plasmonic_quality_−ε1/ε2_at_633_nm": 0.55, "colour_CIELAB": {"L*": 87, "a*": 0, "b*": 2, "C*": 3}, "sunlight_absorbed_by_an_opaque_piece_percent": 30, "daylight_through_a_10_nm_film_percent": 15, "width_of_hyperbolic_range_eV": 0.0, "absorption_of_a_small_sphere_in_water_um2_per_um3": {"400 to 700 nm": 12, "700 to 1350 nm": 2.3}, "mean_interband_ε2_from_800_to_2500_nm": 68}, "ground_state": {"method": "r²SCAN", "program": "dft", "energy_above_hull_meV_per_atom": 6, "magnetic_order": "ferromagnetic", "kind_of_order_is_decided_in_this_method": false}, "notes_on_the_results": {"notes": ["The free electrons' plasma energy is 3.06 eV (3.4 across c and 2.4 along c). The plasmon is given for light polarised across c, where the crystal conducts best. That polarisation's ε₁ first rises through zero at 0.47 eV, but with an ε₂ of 72 that is too damped to count as a plasmon. The lowest zero that is sharp, or has little loss, is the plasmon at 11.51 eV.", "Up to 8 eV, the mean ε₂ of the transitions between bands has a local peak of 80 at 1.1 eV. For light polarised across c, the ε₂ of the transitions between bands is already over 1 at 0.3 eV, the lowest energy that is looked at, so no onset is given. A clear window, in which it stays under 1 just above the plasmon, is looked for only where the plasmon lies under 5 eV.", "At 633 nm, depending on the polarisation, it reflects 72% across c and 69% along c, a contrast of 3 points.", "The absorption of a small sphere of it in water has no strong, clear peak between 0.5 and 5 eV, but rises to 90 μm² per μm³ by 5 eV. The sphere's plasmon needs ε₁ near −3.5 and a small ε₂.", "From 0.3 eV, the lowest energy that is looked at, to 0.46 eV, ε₁ is negative for one polarisation and positive for another. But to count as hyperbolic it has to be larger in size than ε₂ in both, and no such range is 0.05 eV wide. Within that stretch it comes nearest at 0.37 eV, where ε is −21 + 99i across c and 19 + 86i along c.", "The remaining notes are on the crystal's structure and ground state.", "The magnetic order is undecided, since the lowest states are too close to rank with confidence."]}, "run_times": {"this_property": ["r²SCAN single point with independent-particle optics (12 atoms, 784 k-points, 196-point k-mesh for the optics, 197 bands, k·p interpolation between the k-points, spin-polarised): 83 s on 16 vCPUs (AMD EPYC)."]}}